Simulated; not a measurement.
{"formula": "La6Pd2In", "space_group": "Immm", "property": "plasma frequency and Fermi velocity", "method": {"name": "r²SCAN", "program": "The DFT code and BoltzTraP2 26.3.1", "known_error": "In our tests on 28 metals, its plasma frequencies missed the measured ones by 13% in the median and were mostly too high, most of all in the magnets Fe and FeSn, at 1.7 and 2.6 times the measured."}, "notes": ["BoltzTraP2 interpolated the bands from 439 irreducible k-points. The sums over the Fermi surface are at 300 K, without spin–orbit coupling. The plasma frequency is Drude's, unscreened. All electrons are taken to have one mean free path λ, which isn't calculated. Correlations that make electrons heavier are left out."], "values": {"plasma_frequency_eV": 2.08, "rms_fermi_velocity_1e5_m_per_s": 2.52, "resistivity_times_mean_free_path_1e-16_ohm_m2": 30.6, "lowest_plasma_frequency_eV": 2.02, "highest_plasma_frequency_eV": 2.18, "resistivity_times_mean_free_path_along_best_axis_1e-16_ohm_m2": 29.3, "resistivity_times_mean_free_path_along_worst_axis_1e-16_ohm_m2": 32.5}, "structure": {"cell": {"a": 9.762, "b": 10.67, "c": 10.94}, "sites": [["La", "8l", 0, 0.3083, 0.238], ["La", "8m", 0.1892, 0, 0.1652], ["La", "8n", 0.2916, 0.3264, 0], ["Pd", "4g", 0, 0.1975, 0], ["Pd", "4i", 0, 0, 0.3649], ["In", "2b", 0, 0.5, 0.5], ["In", "2d", 0.5, 0, 0.5]], "relaxed_in": "r²SCAN", "starting_structure": "a calculated one from the Alexandria database"}, "ground_state": {"method": "r²SCAN", "program": "dft", "energy_above_hull_meV_per_atom": 28, "magnetic_order": "none"}, "notes_on_the_results": {"notes": ["The plasma frequency is 2.18 eV along a, 2.03 along b and 2.02 along c, with a root mean square of 2.08. On their own k-mesh, these sums have 0.82 states per eV and atom at the Fermi level.", "The resistivity times λ is 29.3 × 10⁻¹⁶ Ω m² along a, 30.1 along b and 32.5 along c, with a harmonic mean of 30.6."]}, "run_times": {"this_property": ["r²SCAN single point with band energies, 7 runs (18 atoms, 96 k-points): from 38 s (bands at 27 k-points) to 2.2 min (bands at 320 k-points) on 16 vCPUs, summing to 12 min.", "BoltzTraP2, band interpolation and Boltzmann transport, 4 runs (18 atoms, 13 bands): from 3 s (27 irreducible k-points) to 4 s (439 irreducible k-points) on 4 vCPUs (Intel Xeon), summing to 15 s.", "Together these used 3.1 vCPU-hours."]}}